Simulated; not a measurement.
{"formula": "In2GeI8", "space_group": "C2/m", "property": "spin–orbit splittings at the band edges", "method": {"name": "r²SCAN with spin–orbit coupling", "program": "dft", "known_error": "In our tests on 11 semiconductors with no atom heavier than tellurium, r²SCAN's split-off energies were typically 5% under the measured ones (in Carrier and Wei, arXiv:cond-mat/0403409), while its gaps are usually too narrow, and its spin splittings have had only one test against measurement (Sakano et al., arXiv:1205.3005)."}, "notes": ["The bands, and so the gap, were made self-consistent with spin–orbit coupling, with no atom moved.", "The crystal has an inversion, which with time reversal keeps every level twofold, so no band's spins are split.", "Coordinates of k are in the reciprocal axes of the conventional cell.", "The remaining notes are on the crystal's structure and ground state.", "The gap of a halide in r²SCAN+rVV10 is typically 25 to 35% too narrow, by our tests."], "caution": "The crystal's structure or ground state is in some doubt; see the notes after the results.", "structure": {"cell": {"a": 15.064, "b": 8.604, "c": 7.043, "beta": 91.36}, "sites": [["In", "4i", 0.1718, 0, 0.6088], ["Ge", "2a", 0, 0, 0], ["I", "4i", 0.1761, 0, 0.2193], ["I", "4i", 0.3415, 0, 0.7348], ["I", "8j", 0.0767, 0.2475, 0.7532]], "relaxed_in": "r²SCAN+rVV10", "starting_structure": "a calculated one from the Open Quantum Materials Database"}, "values": {"r²SCAN_gap_without_the_coupling_eV": 1.82, "r²SCAN_gap_with_the_coupling_eV": 1.77, "valence_top_at": "near k = (1, 0.33, −0.5)", "conduction_bottom_at": "Γ", "valence_spin_splitting_meV": 0, "valence_spin_splitting_coefficient_α_eV_Å": 0, "conduction_spin_splitting_meV": 0, "conduction_spin_splitting_coefficient_α_eV_Å": 0}, "ground_state": {"method": "r²SCAN+rVV10", "program": "dft", "energy_above_hull_meV_per_atom": 30, "magnetic_order": "none"}, "notes_on_the_results": {"notes": ["Without the coupling, neither edge is a threefold level that lies clear of the other bands, so no split-off energy is given.", "The remaining notes are on the crystal's structure and ground state.", "The crystal's relaxation moved far from the starting structure."]}, "run_times": {"this_property": ["r²SCAN single point, 2 runs (11 atoms): 7 s (24 k-points) and 33 s (90 k-points) on 4 vCPUs (Intel Xeon).", "r²SCAN single point with band energies, 3 runs (11 atoms, 24 k-points): from 13 s (bands at 20 k-points) to 33 s (bands at 66 k-points) on 4 vCPUs (AMD EPYC), summing to 67 s.", "r²SCAN+SOC single point with band energies (11 atoms, 24 k-points, with a search for the band edges over many further k-points): 14 s on 16 vCPUs (AMD EPYC).", "Together these used 11 vCPU-minutes."]}}